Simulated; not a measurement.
{"formula": "CsZnCl3", "space_group": "C2/m", "property": "band gap", "method": {"name": "HSE06, without phonons or spin–orbit coupling, but for the values that name the coupling", "program": "dft"}, "caution": "The crystal's structure or ground state is in some doubt; see the notes after the results.", "structure": {"cell": {"a": 11.266, "b": 9.698, "c": 5.467, "beta": 90.75}, "sites": [["Cs", "4i", 0.1802, 0, 0.271], ["Zn", "4g", 0, 0.3365, 0], ["Cl", "4i", 0.3927, 0, 0.777], ["Cl", "8j", 0.1167, 0.2121, 0.7634]], "relaxed_in": "r²SCAN+rVV10", "starting_structure": "a calculated one from the Open Quantum Materials Database"}, "values": {"band_gap_eV": 6.05, "gap_type": "direct", "valence_top_at": "Γ", "conduction_bottom_at": "Γ", "least_direct_gap_eV": 6.05, "band_gap_with_spin_orbit_eV": 6.04}, "ground_state": {"method": "r²SCAN+rVV10", "program": "dft", "energy_above_hull_meV_per_atom": 12, "band_gap_eV": 5.16, "magnetic_order": "none"}, "notes_on_the_results": {"notes": ["The gap with spin–orbit coupling is HSE06's, less the 0.01 eV that the coupling takes from the gap in r²SCAN on this structure.", "The remaining notes are on the crystal's structure and ground state.", "The crystal lies 12 meV per atom above another structure of this formula, one from our own calculations in space group Pnma."], "on_the_method": {"known_error": "In our tests on 19 halides to which it gave over 6 eV, HSE06 was 2 eV narrower than the measured gap on average."}}, "run_times": {"this_property": ["HSE06 single point (10 atoms, 16 k-points): 7 s on 16 vCPUs (Intel Xeon 6975P-C).", "r²SCAN single point, 2 runs (10 atoms): 9 s (30 k-points) and 22 s (128 k-points) on 4 vCPUs (Intel Xeon).", "r²SCAN single point with band energies (10 atoms, 30 k-points, bands at 90 k-points): 10 s on 16 vCPUs (Intel Xeon).", "r²SCAN single point with band energies (10 atoms, 30 k-points, bands at 5 k-points): 10 s on 4 vCPUs (Intel Xeon).", "r²SCAN+SOC single point with band energies (10 atoms, 30 k-points, with a search for the band edges over many further k-points): 11 s on 16 vCPUs (Intel Xeon).", "Together these used 10 vCPU-minutes.", "Of these, the runs added for a study of the band edges with spin–orbit coupling (methods run: r²SCAN, r²SCAN+SOC) used 8.3 vCPU-minutes.", "A calculation may also rest on runs that weren't added for it."]}}